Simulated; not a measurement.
{"formula": "CrNi2B4", "space_group": "Immm", "property": "Bader charges", "method": {"name": "r²SCAN, with Bader's analysis of the density", "program": "our DFT code", "known_error": "In our tests on over 100 crystals, our DFT code's and VASP's mean charges of an element differed by 0.01 e in the median, and by about 0.3 e at most, in perchlorates, where our DFT code's match a calculation with all the electrons."}, "notes": ["Sites are numbered by element in the order of the structure's list, and are given only where an element's atoms differ by 0.05 e or more.", "A Bader charge is not an oxidation state: in a salt it's usually smaller, and in an alloy it also counts how the atoms share the space.", "Our own script averages the atoms' charges, and gives any maximum of the density on a bond between two like atoms of a non-metal or metalloid to those atoms.", "Electrons between the atoms, as in an electride, count as an atom's unless the density has a maximum there.", "The remaining notes are on the crystal's structure and ground state.", "r²SCAN puts the magnetic metals Cr, Fe and Co too low in energy beside many of their compounds, so one that has been made can seem unstable, most of all where that element is among its competing phases.", "r²SCAN can give a metal moments that are too large, or that the real one lacks, and can choose the wrong order."], "values": {"mean_charges_e": {"Cr": 1.15, "Ni": 0.26, "B": -0.42}, "charges_of_unlike_sites_e": {"B1": -0.52, "B2": -0.31}, "mean_basin_volumes_Å3": {"Cr": 8.0, "Ni": 9.1, "B": 7.2}}, "structure": {"cell": {"a": 2.99, "b": 2.946, "c": 12.463}, "sites": [["Cr", "2a", 0, 0, 0], ["Ni", "4j", 0.5, 0, 0.3109], ["B", "4i", 0, 0, 0.4308], ["B", "4j", 0.5, 0, 0.1437]], "relaxed_in": "r²SCAN", "starting_structure": "a calculated one, made by putting other elements into a structure from the Materials Project or the Crystallography Open Database and relaxing it with the learned potential PET-OMat"}, "ground_state": {"method": "r²SCAN", "program": "our DFT code", "energy_above_hull_meV_per_atom": 11, "magnetic_order": "antiferromagnetic"}, "run_times": {"this_property": ["Our DFT code, r²SCAN single point with Bader charges (14 atoms, 768 k-points, spin-polarised): 38 s on 16 vCPUs (AMD EPYC)."]}}